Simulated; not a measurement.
{"formula": "C26H32N2", "space_group": "P-1", "property": "Bader charges", "method": {"name": "r²SCAN+rVV10, with Bader's analysis of the density", "program": "our DFT code", "known_error": "In our tests on over 100 crystals, our DFT code's and VASP's mean charges of an element differed by 0.01 e in the median, and by about 0.3 e at most, in perchlorates, where our DFT code's match a calculation with all the electrons."}, "notes": ["Sites are numbered by element in the order of the structure's list, and are given only where an element's atoms differ by 0.05 e or more.", "A Bader charge is not an oxidation state: in a salt it's usually smaller, and in an alloy it also counts how the atoms share the space.", "Our own script averages the atoms' charges, and gives any maximum of the density on a bond between two like atoms of a non-metal or metalloid to those atoms."], "caution": "The crystal's structure or ground state is in some doubt; see the notes after the results.", "values": {"mean_charges_e": {"C": 0.08, "H": 0.01, "N": -1.18}, "charges_of_unlike_sites_e": {"C1": 0.02, "C2": 0.02, "C3": 0.02, "C4": -0.05, "C5": 0.37, "C6": -0.04, "C7": -0.05, "C8": 0.02, "C9": -0.02, "C10": -0.05, "C11": 0.41, "C12": 0.38, "C13": -0.03, "H1": 0.0, "H2": -0.02, "H3": 0.01, "H4": -0.01, "H5": 0.05, "H6": -0.02, "H7": 0.0, "H8": 0.01, "H9": 0.07, "H10": 0.05, "H11": -0.01, "H12": -0.02, "H13": -0.02, "H14": 0.02, "H15": 0.06, "H16": 0.0}, "mean_basin_volumes_Å3": {"C": 9.4, "H": 6.8, "N": 9.8}}, "structure": {"cell": {"a": 7.413, "b": 7.858, "c": 8.997, "alpha": 102.52, "beta": 103.04, "gamma": 97.11}, "sites": [["C", "2i", 0.014, 0.2669, 0.2022], ["C", "2i", 0.0141, 0.4653, 0.2501], ["C", "2i", 0.1638, 0.5839, 0.2077], ["C", "2i", 0.198, 0.1316, 0.6697], ["C", "2i", 0.2048, 0.2128, 0.253], ["C", "2i", 0.2448, 0.175, 0.831], ["C", "2i", 0.2805, 0.0018, 0.5864], ["C", "2i", 0.3639, 0.5817, 0.2993], ["C", "2i", 0.3749, 0.0911, 0.9183], ["C", "2i", 0.4078, 0.9195, 0.6661], ["C", "2i", 0.4162, 0.1304, 0.0839], ["C", "2i", 0.4565, 0.4377, 0.221], ["C", "2i", 0.4593, 0.9594, 0.8337], ["H", "2i", 0.0374, 0.7831, 0.9263], ["H", "2i", 0.0353, 0.5069, 0.3786], ["H", "2i", 0.0853, 0.8013, 0.7471], ["H", "2i", 0.1263, 0.5116, 0.8018], ["H", "2i", 0.0979, 0.1964, 0.6049], ["H", "2i", 0.1375, 0.72, 0.2337], ["H", "2i", 0.152, 0.5455, 0.0807], ["H", "2i", 0.183, 0.0683, 0.2306], ["H", "2i", 0.1824, 0.2725, 0.8975], ["H", "2i", 0.2435, 0.9682, 0.4587], ["H", "2i", 0.2639, 0.2659, 0.3812], ["H", "2i", 0.3611, 0.5682, 0.4175], ["H", "2i", 0.4095, 0.5651, 0.6957], ["H", "2i", 0.4557, 0.708, 0.3162], ["H", "2i", 0.4701, 0.8212, 0.6012], ["H", "2i", 0.4952, 0.4732, 0.1194], ["N", "2i", 0.3344, 0.2642, 0.1633]], "relaxed_in": "r²SCAN+rVV10", "starting_structure": "a measured one from the Crystallography Open Database"}, "ground_state": {"method": "r²SCAN+rVV10", "program": "our DFT code", "energy_above_hull_meV_per_atom": 129, "magnetic_order": "none"}, "notes_on_the_results": {"notes": ["The remaining notes are on the crystal's structure and ground state.", "In our tests on crystals of molecules, so narrow a gap in r²SCAN+rVV10 was typically 25 to 40% narrower than HSE06's, which may itself be too narrow."]}, "run_times": {"this_property": ["Our DFT code, r²SCAN+rVV10 single point with Bader charges (60 atoms, 96 k-points): 31 s on 16 vCPUs (AMD EPYC)."]}}